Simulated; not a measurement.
{"material": "amorphous SrTiO₃ on 4H-SiC", "family": "amorphous insulators on GaN and silicon carbide", "design": {"channel": "4H-SiC", "host": "Sr", "guest": "Ti", "share": 0.5, "nitrogen": 0}, "what": "one periodic stack of amorphous SrTiO₃ and 4H-SiC(0001), with two interfaces", "formula": "Sr19Ti19C120H24O69Si120", "method": "Quenched from the melt with the learned potential PET-MAD, and partly relaxed in r²SCAN with the channel's inner planes held. The barriers use this stack's line-up, HSE06 edges for the channel, and dielectric-dependent PBE0 edges for the vibrating glass. The channel is two mirrored halves, whose backs are capped with hydrogen and face each other across a gap.", "check_against_measurements": {"summary": "Barriers for holes were compared with 18 photoemission values from three groups, mostly of simple oxides on GaN. A change of insulator within one group's values was 0.63 eV off, against 1.03 eV for predicting no change, but among the metal oxides alone it was hardly better than predicting no change. Barriers for electrons failed the same check (1.6 eV off, no better than no change), and oxynitrides, the interface's own dipole and the other properties are unchecked.", "properties": {"barrier for holes": {"bar": "missed, with an error in a change of 0.63 eV, where 0.5 was allowed and predicting no change gives 1.03", "least_change_taken_as_resolved": "0.65 eV"}}, "failed": {"barrier for electrons": "an error in a change of 1.63 eV, against a bar of 0.50 and 1.60 for predicting no change"}}, "known_limit": "Against 12 measured cases on GaN and SiC, ten of this method's conduction edges were within about 0.8 eV, as often high as low. MgO's was about 3 eV too low, and that of an oxide of Al and Ti 1.5 eV too high. So a change in the barrier for electrons between insulators was no better than predicting none.", "caveats": ["By our own rule, a cell is partly crystallised if its cations' strongest Bragg peak is over half a perfect crystal's. Glassy ones have 0.15 to 0.4 of it, and some lie between.", "The hybrid's gaps of these glasses can miss those of real films by about 2 eV either way. Silica's is 9.9 eV against a measured 8.9 (Afanas'ev and Stesmans, 2000), and MgO's barriers on GaN are 2.3 eV for holes and 0.1 for electrons, against a measured 1.2 and 2.8 (Supardan and colleagues, 2019)."], "quench_ps": 13.8, "partly_crystallised": false, "strongest_bragg_peak_of_the_cations": 0.208, "barriers_ev": {"electrons": -0.485, "holes": 3.096}, "r2scan_gap_at_one_k_point_ev": 1.149, "largest_force_left_ev_angstrom": 0.275, "structure_from_learned_potential": {"lattice_angstrom": [[9.228, 5.328, 0.0], [-9.228, 5.328, 0.0], [0.0, 0.0, 47.332]], "sites_fractional": [["Si", 0.0025, 0.5004, 0.5779], ["Si", 0.1661, 0.8297, 0.5755], ["Si", 1.0, 0.0011, 0.5777], ["Si", 0.1674, 0.3344, 0.5806], ["Si", 0.3359, 0.6734, 0.5798], ["Si", 0.3344, 0.1593, 0.5822], ["Si", 0.4904, 0.4948, 0.5811], ["Si", 0.6665, 0.8249, 0.5797], ["Si", 0.5124, 0.9997, 0.5803], ["Si", 0.6697, 0.3322, 0.5805], ["Si", 0.8283, 0.6604, 0.5768], ["Si", 0.8352, 0.1691, 0.5797], ["C", 0.1666, 0.6647, 0.5645], ["C", 0.3382, 0.9969, 0.5665], ["C", 0.1699, 0.1664, 0.5668], ["C", 0.3305, 0.5016, 0.5662], ["C", 0.5046, 0.8328, 0.5655], ["C", 0.4994, 0.3296, 0.5678], ["C", 0.6622, 0.6587, 0.5653], ["C", 0.8327, 0.0002, 0.5665], ["C", 0.6705, 0.1687, 0.5658], ["C", 0.8341, 0.4976, 0.5652], ["C", 0.9972, 0.832, 0.5648], ["C", 0.001, 0.3325, 0.5657], ["Si", 0.1669, 0.6658, 0.5252], ["Si", 0.3352, 0.0003, 0.5263], ["Si", 0.168, 0.1673, 0.5265], ["Si", 0.333, 0.5005, 0.5265], ["Si", 0.5008, 0.8331, 0.5261], ["Si", 0.4996, 0.3324, 0.5271], ["Si", 0.6648, 0.6647, 0.5259], ["Si", 0.8328, 0.0004, 0.5262], ["Si", 0.6672, 0.1671, 0.5261], ["Si", 0.8329, 0.499, 0.5256], ["Si", 0.9991, 0.8333, 0.5251], ["Si", 0.0002, 0.333, 0.526], ["C", 0.1667, 0.5, 0.5126], ["C", 0.3333, 0.8333, 0.5126], ["C", 0.1667, 1.0, 0.5126], ["C", 0.3333, 0.3333, 0.5126], ["C", 0.5, 0.6667, 0.5126], ["C", 0.5, 0.1667, 0.5126], ["C", 0.6667, 0.5, 0.5126], ["C", 0.8333, 0.8333, 0.5126], ["C", 0.6667, 1.0, 0.5126], ["C", 0.8333, 0.3333, 0.5126], ["C", 0.0, 0.6667, 0.5126], ["C", 0.0, 0.1667, 0.5126], ["Si", 0.1667, 0.5, 0.4726], ["Si", 0.3333, 0.8333, 0.4726], ["Si", 0.1667, 1.0, 0.4726], ["Si", 0.3333, 0.3333, 0.4726], ["Si", 0.5, 0.6667, 0.4726], ["Si", 0.5, 0.1667, 0.4726], ["Si", 0.6667, 0.5, 0.4726], ["Si", 0.8333, 0.8333, 0.4726], ["Si", 0.6667, 1.0, 0.4726], ["Si", 0.8333, 0.3333, 0.4726], ["Si", 0.0, 0.6667, 0.4726], ["Si", 0.0, 0.1667, 0.4726], ["C", 0.1667, 0.6667, 0.4593], ["C", 0.3333, 0.0, 0.4593], ["C", 0.1667, 0.1667, 0.4593], ["C", 0.3333, 0.5, 0.4593], ["C", 0.5, 0.8333, 0.4593], ["C", 0.5, 0.3333, 0.4593], ["C", 0.6667, 0.6667, 0.4593], ["C", 0.8333, 0.0, 0.4593], ["C", 0.6667, 0.1667, 0.4593], ["C", 0.8333, 0.5, 0.4593], ["C", 0.0, 0.8333, 0.4593], ["C", 0.0, 0.3333, 0.4593], ["Si", 0.1667, 0.6667, 0.4194], ["Si", 0.3333, 0.0, 0.4194], ["Si", 0.1667, 0.1667, 0.4194], ["Si", 0.3333, 0.5, 0.4194], ["Si", 0.5, 0.8333, 0.4194], ["Si", 0.5, 0.3333, 0.4194], ["Si", 0.6667, 0.6667, 0.4194], ["Si", 0.8333, 0.0, 0.4194], ["Si", 0.6667, 0.1667, 0.4194], ["Si", 0.8333, 0.5, 0.4194], ["Si", 0.0, 0.8333, 0.4194], ["Si", 0.0, 0.3333, 0.4194], ["C", 1.0, 0.5, 0.4062], ["C", 0.1667, 0.8333, 0.4062], ["C", 0.0, 0.0, 0.4062], ["C", 0.1667, 0.3333, 0.4062], ["C", 0.3333, 0.6667, 0.4062], ["C", 0.3333, 0.1667, 0.4062], ["C", 0.5, 0.5, 0.4062], ["C", 0.6667, 0.8333, 0.4062], ["C", 0.5, 1.0, 0.4062], ["C", 0.6667, 0.3333, 0.4062], ["C", 0.8333, 0.6667, 0.4062], ["C", 0.8333, 0.1667, 0.4062], ["Si", 1.0, 0.5, 0.3662], ["Si", 0.1667, 0.8333, 0.3662], ["Si", 0.0, 0.0, 0.3662], ["Si", 0.1667, 0.3333, 0.3662], ["Si", 0.3333, 0.6667, 0.3662], ["Si", 0.3333, 0.1667, 0.3662], ["Si", 0.5, 0.5, 0.3662], ["Si", 0.6667, 0.8333, 0.3662], ["Si", 0.5, 1.0, 0.3662], ["Si", 0.6667, 0.3333, 0.3662], ["Si", 0.8333, 0.6667, 0.3662], ["Si", 0.8333, 0.1667, 0.3662], ["C", 0.1667, 0.6667, 0.3529], ["C", 0.3333, 0.0, 0.3529], ["C", 0.1667, 0.1667, 0.3529], ["C", 0.3333, 0.5, 0.3529], ["C", 0.5, 0.8333, 0.3529], ["C", 0.5, 0.3333, 0.3529], ["C", 0.6667, 0.6667, 0.3529], ["C", 0.8333, 0.0, 0.3529], ["C", 0.6667, 0.1667, 0.3529], ["C", 0.8333, 0.5, 0.3529], ["C", 0.0, 0.8333, 0.3529], ["C", 0.0, 0.3333, 0.3529], ["H", 0.1667, 0.6667, 0.3303], ["H", 0.3333, 0.0, 0.3303], ["H", 0.1667, 0.1667, 0.3303], ["H", 0.3333, 0.5, 0.3303], ["H", 0.5, 0.8333, 0.3303], ["H", 0.5, 0.3333, 0.3303], ["H", 0.6667, 0.6667, 0.3303], ["H", 0.8333, 0.0, 0.3303], ["H", 0.6667, 0.1667, 0.3303], ["H", 0.8333, 0.5, 0.3303], ["H", 0.0, 0.8333, 0.3303], ["H", 0.0, 0.3333, 0.3303], ["Si", 0.9954, 0.502, 0.9982], ["Si", 0.1666, 0.834, 0.9997], ["Si", 0.9975, 0.9988, 0.0014], ["Si", 0.1714, 0.3453, 0.999], ["Si", 0.3355, 0.6722, 0.9984], ["Si", 0.3272, 0.1674, 0.9995], ["Si", 0.5014, 0.4999, 0.9991], ["Si", 0.666, 0.8325, 0.0005], ["Si", 0.5031, 0.0019, 0.0002], ["Si", 0.6665, 0.337, 0.0012], ["Si", 0.8322, 0.6675, 0.0027], ["Si", 0.8366, 0.1694, 0.0005], ["C", 0.1642, 0.6664, 0.012], ["C", 0.3341, 0.0009, 0.0122], ["C", 0.163, 0.1702, 0.013], ["C", 0.3373, 0.5059, 0.0133], ["C", 0.502, 0.8367, 0.0135], ["C", 0.4974, 0.3315, 0.0134], ["C", 0.6665, 0.6682, 0.0138], ["C", 0.8321, 0.0006, 0.0137], ["C", 0.6685, 0.1694, 0.0132], ["C", 0.8328, 0.5013, 0.0142], ["C", 0.0012, 0.8344, 0.0142], ["C", 0.0001, 0.3381, 0.0123], ["Si", 0.166, 0.6661, 0.0525], ["Si", 0.3336, 0.9999, 0.0528], ["Si", 0.1663, 0.1679, 0.0529], ["Si", 0.3341, 0.5011, 0.0527], ["Si", 0.5002, 0.8336, 0.0531], ["Si", 0.4991, 0.333, 0.0531], ["Si", 0.666, 0.6668, 0.0534], ["Si", 0.833, 0.0001, 0.0535], ["Si", 0.6669, 0.1669, 0.0532], ["Si", 0.8337, 0.5001, 0.0537], ["Si", 0.0006, 0.8335, 0.0537], ["Si", 0.0003, 0.3347, 0.0527], ["C", 0.1667, 0.5, 0.0664], ["C", 0.3333, 0.8333, 0.0664], ["C", 0.1667, 1.0, 0.0664], ["C", 0.3333, 0.3333, 0.0664], ["C", 0.5, 0.6667, 0.0664], ["C", 0.5, 0.1667, 0.0664], ["C", 0.6667, 0.5, 0.0664], ["C", 0.8333, 0.8333, 0.0664], ["C", 0.6667, 1.0, 0.0664], ["C", 0.8333, 0.3333, 0.0664], ["C", 0.0, 0.6667, 0.0664], ["C", 0.0, 0.1667, 0.0664], ["Si", 0.1667, 0.5, 0.1064], ["Si", 0.3333, 0.8333, 0.1064], ["Si", 0.1667, 1.0, 0.1064], ["Si", 0.3333, 0.3333, 0.1064], ["Si", 0.5, 0.6667, 0.1064], ["Si", 0.5, 0.1667, 0.1064], ["Si", 0.6667, 0.5, 0.1064], ["Si", 0.8333, 0.8333, 0.1064], ["Si", 0.6667, 1.0, 0.1064], ["Si", 0.8333, 0.3333, 0.1064], ["Si", 0.0, 0.6667, 0.1064], ["Si", 0.0, 0.1667, 0.1064], ["C", 0.1667, 0.6667, 0.1197], ["C", 0.3333, 0.0, 0.1197], ["C", 0.1667, 0.1667, 0.1197], ["C", 0.3333, 0.5, 0.1197], ["C", 0.5, 0.8333, 0.1197], ["C", 0.5, 0.3333, 0.1197], ["C", 0.6667, 0.6667, 0.1197], ["C", 0.8333, 0.0, 0.1197], ["C", 0.6667, 0.1667, 0.1197], ["C", 0.8333, 0.5, 0.1197], ["C", 0.0, 0.8333, 0.1197], ["C", 0.0, 0.3333, 0.1197], ["Si", 0.1667, 0.6667, 0.1596], ["Si", 0.3333, 0.0, 0.1596], ["Si", 0.1667, 0.1667, 0.1596], ["Si", 0.3333, 0.5, 0.1596], ["Si", 0.5, 0.8333, 0.1596], ["Si", 0.5, 0.3333, 0.1596], ["Si", 0.6667, 0.6667, 0.1596], ["Si", 0.8333, 0.0, 0.1596], ["Si", 0.6667, 0.1667, 0.1596], ["Si", 0.8333, 0.5, 0.1596], ["Si", 0.0, 0.8333, 0.1596], ["Si", 0.0, 0.3333, 0.1596], ["C", 1.0, 0.5, 0.1728], ["C", 0.1667, 0.8333, 0.1728], ["C", 0.0, 0.0, 0.1728], ["C", 0.1667, 0.3333, 0.1728], ["C", 0.3333, 0.6667, 0.1728], ["C", 0.3333, 0.1667, 0.1728], ["C", 0.5, 0.5, 0.1728], ["C", 0.6667, 0.8333, 0.1728], ["C", 0.5, 1.0, 0.1728], ["C", 0.6667, 0.3333, 0.1728], ["C", 0.8333, 0.6667, 0.1728], ["C", 0.8333, 0.1667, 0.1728], ["Si", 1.0, 0.5, 0.2128], ["Si", 0.1667, 0.8333, 0.2128], ["Si", 0.0, 0.0, 0.2128], ["Si", 0.1667, 0.3333, 0.2128], ["Si", 0.3333, 0.6667, 0.2128], ["Si", 0.3333, 0.1667, 0.2128], ["Si", 0.5, 0.5, 0.2128], ["Si", 0.6667, 0.8333, 0.2128], ["Si", 0.5, 1.0, 0.2128], ["Si", 0.6667, 0.3333, 0.2128], ["Si", 0.8333, 0.6667, 0.2128], ["Si", 0.8333, 0.1667, 0.2128], ["C", 0.1667, 0.6667, 0.2261], ["C", 0.3333, 0.0, 0.2261], ["C", 0.1667, 0.1667, 0.2261], ["C", 0.3333, 0.5, 0.2261], ["C", 0.5, 0.8333, 0.2261], ["C", 0.5, 0.3333, 0.2261], ["C", 0.6667, 0.6667, 0.2261], ["C", 0.8333, 0.0, 0.2261], ["C", 0.6667, 0.1667, 0.2261], ["C", 0.8333, 0.5, 0.2261], ["C", 0.0, 0.8333, 0.2261], ["C", 0.0, 0.3333, 0.2261], ["H", 0.1667, 0.6667, 0.2487], ["H", 0.3333, 0.0, 0.2487], ["H", 0.1667, 0.1667, 0.2487], ["H", 0.3333, 0.5, 0.2487], ["H", 0.5, 0.8333, 0.2487], ["H", 0.5, 0.3333, 0.2487], ["H", 0.6667, 0.6667, 0.2487], ["H", 0.8333, 0.0, 0.2487], ["H", 0.6667, 0.1667, 0.2487], ["H", 0.8333, 0.5, 0.2487], ["H", 0.0, 0.8333, 0.2487], ["H", 0.0, 0.3333, 0.2487], ["O", 0.0563, 0.8508, 0.6616], ["Sr", 0.7224, 0.1955, 0.8753], ["Sr", 0.7788, 0.7856, 0.7684], ["O", 0.6783, 0.3514, 0.9665], ["Ti", 0.5434, 0.1549, 0.7716], ["O", 0.676, 0.808, 0.6129], ["O", 0.2235, 0.1407, 0.8414], ["O", 0.9422, 0.0395, 0.6753], ["O", 0.9843, 0.3609, 0.665], ["Ti", 0.544, 0.4185, 0.8899], ["O", 0.1955, 0.7805, 0.7383], ["O", 0.9582, 0.5435, 0.8401], ["O", 0.4683, 0.4869, 0.6147], ["O", 0.1811, 0.2038, 0.7475], ["Ti", 0.0781, 0.7282, 0.7719], ["Ti", 0.6811, 0.0006, 0.9484], ["O", 0.0472, 0.9499, 0.9152], ["Sr", 0.1668, 0.1692, 0.6459], ["O", 0.0993, 0.9283, 0.7704], ["O", 0.7858, 0.4217, 0.6671], ["O", 0.1598, 0.3311, 0.6146], ["Sr", 0.7384, 0.4724, 0.8073], ["O", 0.8826, 0.3707, 0.7188], ["Sr", 0.4388, 0.4081, 0.7562], ["Ti", 0.8376, 0.3333, 0.7576], ["O", 0.8408, 0.1855, 0.6152], ["O", 0.8373, 0.6668, 0.9675], ["O", 0.4076, 0.6895, 0.8266], ["O", 0.3564, 0.93, 0.6924], ["Sr", 0.9701, 0.1865, 0.7187], ["O", 0.7393, 0.7399, 0.6788], ["Ti", 0.2024, 0.0507, 0.742], ["O", 0.8372, 0.6603, 0.6123], ["O", 0.6699, 0.8411, 0.9651], ["O", 0.9593, 0.2722, 0.7683], ["Ti", 0.0503, 0.7319, 0.8329], ["Sr", 0.4601, 0.8573, 0.7329], ["O", 0.5026, 0.4477, 0.6969], ["O", 0.586, 0.9921, 0.8383], ["O", 0.9937, 0.8218, 0.857], ["O", 0.4953, 0.205, 0.867], ["Sr", 0.2201, 0.9908, 0.8792], ["Sr", 0.4899, 0.1881, 0.9369], ["O", 0.7011, 0.0194, 0.9112], ["Sr", 0.6444, 0.5172, 0.6452], ["O", 0.5894, 0.5975, 0.8972], ["Sr", 0.2548, 0.5357, 0.6481], ["Ti", 0.0025, 0.8309, 0.9457], ["O", 0.8914, 0.202, 0.8362], ["O", 0.4011, 0.1346, 0.7442], ["O", 0.1412, 0.645, 0.68], ["Ti", 0.8206, 0.5097, 0.9431], ["Ti", 0.9942, 0.8225, 0.6262], ["O", 0.3301, 0.7013, 0.6131], ["Sr", 0.0725, 0.1226, 0.7998], ["Sr", 0.1343, 0.1837, 0.9362], ["O", 0.1785, 0.3674, 0.9653], ["Ti", 0.4108, 0.2432, 0.8367], ["O", 0.4673, 0.9621, 0.7867], ["Sr", 0.6007, 0.2754, 0.707], ["Sr", 0.7063, 0.9554, 0.6472], ["O", 0.656, 0.1291, 0.7432], ["Sr", 0.3932, 0.5587, 0.9351], ["Ti", 0.1665, 0.8093, 0.7001], ["O", 0.4687, 0.2356, 0.8012], ["O", 0.0012, 0.4963, 0.6132], ["O", 0.5271, 0.0137, 0.9646], ["O", 0.9839, 0.9752, 0.9669], ["O", 0.4616, 0.7079, 0.6831], ["O", 0.9664, 0.5021, 0.9631], ["O", 0.5161, 0.4993, 0.9657], ["O", 0.543, 0.0074, 0.6139], ["O", 0.1528, 0.8375, 0.9645], ["Ti", 0.4464, 0.5416, 0.8203], ["O", 0.9397, 0.7226, 0.8006], ["O", 0.998, 0.9877, 0.6133], ["Ti", 0.9195, 0.8806, 0.6936], ["O", 0.9107, 0.67, 0.9198], ["O", 0.5851, 0.5819, 0.7956], ["O", 0.6902, 0.3915, 0.9098], ["O", 0.6964, 0.3433, 0.615], ["Ti", 0.4049, 0.8601, 0.8215], ["Ti", 0.7463, 0.0885, 0.8131], ["O", 0.3253, 0.1348, 0.6163], ["O", 0.2662, 0.8556, 0.8448], ["O", 0.7247, 0.2376, 0.795], ["O", 0.8706, 0.9244, 0.7265], ["O", 0.9534, 0.5248, 0.7709], ["O", 0.1427, 0.8148, 0.6102], ["O", 0.5532, 0.6757, 0.7377], ["O", 0.6579, 0.3655, 0.7573], ["O", 0.3446, 0.6936, 0.9652], ["O", 0.1916, 0.7253, 0.7989], ["Sr", 0.341, 0.9164, 0.6406], ["O", 0.2875, 0.4001, 0.8045], ["Ti", 0.9469, 0.5096, 0.6902], ["Ti", 0.8681, 0.3515, 0.6349], ["Ti", 0.5648, 0.6427, 0.7003], ["O", 0.8338, 0.156, 0.9653], ["O", 0.3773, 0.3116, 0.9081], ["O", 0.8038, 0.9762, 0.7971], ["O", 0.1302, 0.9734, 0.7073], ["Sr", 0.8161, 0.8092, 0.8884], ["Sr", 0.0777, 0.4484, 0.8094], ["O", 0.5018, 0.443, 0.8481], ["O", 0.9434, 0.6671, 0.706], ["O", 0.3084, 0.1595, 0.9656]]}, "structure_after_r2scan": {"lattice_angstrom": [[9.228, 5.328, 0.0], [-9.228, 5.328, 0.0], [0.0, 0.0, 47.332]], "sites_fractional": [["Si", 0.0028, 0.5013, 0.577], ["Si", 0.1687, 0.8314, 0.5755], ["Si", 0.0008, 0.0047, 0.5771], ["Si", 0.1672, 0.3346, 0.5801], ["Si", 0.3362, 0.6719, 0.5791], ["Si", 0.3351, 0.16, 0.5814], ["Si", 0.4892, 0.4929, 0.5803], ["Si", 0.6664, 0.8247, 0.5798], ["Si", 0.5112, 0.0004, 0.5797], ["Si", 0.6686, 0.334, 0.5794], ["Si", 0.8307, 0.6621, 0.5762], ["Si", 0.8346, 0.1719, 0.5791], ["C", 0.1673, 0.6657, 0.5644], ["C", 0.3385, 0.9976, 0.5661], ["C", 0.1705, 0.168, 0.5664], ["C", 0.3305, 0.5013, 0.5658], ["C", 0.505, 0.8329, 0.5655], ["C", 0.499, 0.3299, 0.5672], ["C", 0.663, 0.659, 0.5655], ["C", 0.8318, 0.0011, 0.5667], ["C", 0.6695, 0.1696, 0.5655], ["C", 0.8348, 0.4989, 0.5649], ["C", 0.9993, 0.8344, 0.565], ["C", 0.0013, 0.3336, 0.5655], ["Si", 0.167, 0.666, 0.5251], ["Si", 0.3352, 0.0001, 0.526], ["Si", 0.1682, 0.1676, 0.5262], ["Si", 0.3328, 0.5003, 0.5262], ["Si", 0.501, 0.8331, 0.526], ["Si", 0.4996, 0.3324, 0.5267], ["Si", 0.6648, 0.6646, 0.5258], ["Si", 0.8325, 0.0006, 0.5261], ["Si", 0.667, 0.1672, 0.5259], ["Si", 0.8329, 0.4991, 0.5253], ["Si", 0.9996, 0.8337, 0.5251], ["Si", 0.0003, 0.3332, 0.5257], ["C", 0.1667, 0.5, 0.5126], ["C", 0.3333, 0.8333, 0.5126], ["C", 0.1667, 1.0, 0.5126], ["C", 0.3333, 0.3333, 0.5126], ["C", 0.5, 0.6667, 0.5126], ["C", 0.5, 0.1667, 0.5126], ["C", 0.6667, 0.5, 0.5126], ["C", 0.8333, 0.8333, 0.5126], ["C", 0.6667, 1.0, 0.5126], ["C", 0.8333, 0.3333, 0.5126], ["C", 0.0, 0.6667, 0.5126], ["C", 0.0, 0.1667, 0.5126], ["Si", 0.1667, 0.5, 0.4726], ["Si", 0.3333, 0.8333, 0.4726], ["Si", 0.1667, 1.0, 0.4726], ["Si", 0.3333, 0.3333, 0.4726], ["Si", 0.5, 0.6667, 0.4726], ["Si", 0.5, 0.1667, 0.4726], ["Si", 0.6667, 0.5, 0.4726], ["Si", 0.8333, 0.8333, 0.4726], ["Si", 0.6667, 1.0, 0.4726], ["Si", 0.8333, 0.3333, 0.4726], ["Si", 0.0, 0.6667, 0.4726], ["Si", 0.0, 0.1667, 0.4726], ["C", 0.1667, 0.6667, 0.4593], ["C", 0.3333, 0.0, 0.4593], ["C", 0.1667, 0.1667, 0.4593], ["C", 0.3333, 0.5, 0.4593], ["C", 0.5, 0.8333, 0.4593], ["C", 0.5, 0.3333, 0.4593], ["C", 0.6667, 0.6667, 0.4593], ["C", 0.8333, 0.0, 0.4593], ["C", 0.6667, 0.1667, 0.4593], ["C", 0.8333, 0.5, 0.4593], ["C", 0.0, 0.8333, 0.4593], ["C", 0.0, 0.3333, 0.4593], ["Si", 0.1667, 0.6667, 0.4194], ["Si", 0.3333, 0.0, 0.4194], ["Si", 0.1667, 0.1667, 0.4194], ["Si", 0.3333, 0.5, 0.4194], ["Si", 0.5, 0.8333, 0.4194], ["Si", 0.5, 0.3333, 0.4194], ["Si", 0.6667, 0.6667, 0.4194], ["Si", 0.8333, 0.0, 0.4194], ["Si", 0.6667, 0.1667, 0.4194], ["Si", 0.8333, 0.5, 0.4194], ["Si", 0.0, 0.8333, 0.4194], ["Si", 0.0, 0.3333, 0.4194], ["C", 1.0, 0.5, 0.4062], ["C", 0.1667, 0.8333, 0.4062], ["C", 0.0, 0.0, 0.4062], ["C", 0.1667, 0.3333, 0.4062], ["C", 0.3333, 0.6667, 0.4062], ["C", 0.3333, 0.1667, 0.4062], ["C", 0.5, 0.5, 0.4062], ["C", 0.6667, 0.8333, 0.4062], ["C", 0.5, 1.0, 0.4062], ["C", 0.6667, 0.3333, 0.4062], ["C", 0.8333, 0.6667, 0.4062], ["C", 0.8333, 0.1667, 0.4062], ["Si", 1.0, 0.5, 0.3662], ["Si", 0.1667, 0.8333, 0.3662], ["Si", 0.0, 0.0, 0.3662], ["Si", 0.1667, 0.3333, 0.3662], ["Si", 0.3333, 0.6667, 0.3662], ["Si", 0.3333, 0.1667, 0.3662], ["Si", 0.5, 0.5, 0.3662], ["Si", 0.6667, 0.8333, 0.3662], ["Si", 0.5, 1.0, 0.3662], ["Si", 0.6667, 0.3333, 0.3662], ["Si", 0.8333, 0.6667, 0.3662], ["Si", 0.8333, 0.1667, 0.3662], ["C", 0.1667, 0.6667, 0.3529], ["C", 0.3333, 0.0, 0.3529], ["C", 0.1667, 0.1667, 0.3529], ["C", 0.3333, 0.5, 0.3529], ["C", 0.5, 0.8333, 0.3529], ["C", 0.5, 0.3333, 0.3529], ["C", 0.6667, 0.6667, 0.3529], ["C", 0.8333, 0.0, 0.3529], ["C", 0.6667, 0.1667, 0.3529], ["C", 0.8333, 0.5, 0.3529], ["C", 0.0, 0.8333, 0.3529], ["C", 0.0, 0.3333, 0.3529], ["H", 0.1667, 0.6667, 0.3303], ["H", 0.3333, 0.0, 0.3303], ["H", 0.1667, 0.1667, 0.3303], ["H", 0.3333, 0.5, 0.3303], ["H", 0.5, 0.8333, 0.3303], ["H", 0.5, 0.3333, 0.3303], ["H", 0.6667, 0.6667, 0.3303], ["H", 0.8333, 0.0, 0.3303], ["H", 0.6667, 0.1667, 0.3303], ["H", 0.8333, 0.5, 0.3303], ["H", 0.0, 0.8333, 0.3303], ["H", 0.0, 0.3333, 0.3303], ["Si", 0.9966, 0.4998, 0.9999], ["Si", 0.1669, 0.8327, 0.0005], ["Si", 0.9963, 0.9954, 0.0013], ["Si", 0.17, 0.3427, 0.9989], ["Si", 0.3343, 0.6704, 0.9985], ["Si", 0.3274, 0.1659, 0.9995], ["Si", 0.5004, 0.4984, 0.9988], ["Si", 0.6641, 0.8327, 0.9997], ["Si", 0.5001, 0.0004, 0.0017], ["Si", 0.6648, 0.3339, 0.0012], ["Si", 0.8311, 0.666, 0.0027], ["Si", 0.8345, 0.1672, 0.0006], ["C", 0.1645, 0.6654, 0.0126], ["C", 0.3322, 0.0001, 0.0129], ["C", 0.1623, 0.168, 0.0126], ["C", 0.3361, 0.5039, 0.013], ["C", 0.5003, 0.8348, 0.0137], ["C", 0.497, 0.3305, 0.0133], ["C", 0.6656, 0.6679, 0.0131], ["C", 0.8316, 0.999, 0.0133], ["C", 0.6678, 0.1683, 0.0136], ["C", 0.8313, 0.4996, 0.0142], ["C", 0.0003, 0.8319, 0.0143], ["C", 0.9993, 0.3351, 0.0126], ["Si", 0.1661, 0.666, 0.0528], ["Si", 0.3331, 0.9999, 0.0531], ["Si", 0.166, 0.1675, 0.0528], ["Si", 0.334, 0.5007, 0.0526], ["Si", 0.5001, 0.833, 0.0532], ["Si", 0.4989, 0.3326, 0.053], ["Si", 0.6658, 0.667, 0.0532], ["Si", 0.8328, 0.9997, 0.0533], ["Si", 0.667, 0.167, 0.0534], ["Si", 0.8331, 0.4997, 0.0537], ["Si", 0.0003, 0.833, 0.0538], ["Si", 0.0001, 0.3339, 0.0529], ["C", 0.1667, 0.5, 0.0664], ["C", 0.3333, 0.8333, 0.0664], ["C", 0.1667, 1.0, 0.0664], ["C", 0.3333, 0.3333, 0.0664], ["C", 0.5, 0.6667, 0.0664], ["C", 0.5, 0.1667, 0.0664], ["C", 0.6667, 0.5, 0.0664], ["C", 0.8333, 0.8333, 0.0664], ["C", 0.6667, 1.0, 0.0664], ["C", 0.8333, 0.3333, 0.0664], ["C", 0.0, 0.6667, 0.0664], ["C", 0.0, 0.1667, 0.0664], ["Si", 0.1667, 0.5, 0.1064], ["Si", 0.3333, 0.8333, 0.1064], ["Si", 0.1667, 1.0, 0.1064], ["Si", 0.3333, 0.3333, 0.1064], ["Si", 0.5, 0.6667, 0.1064], ["Si", 0.5, 0.1667, 0.1064], ["Si", 0.6667, 0.5, 0.1064], ["Si", 0.8333, 0.8333, 0.1064], ["Si", 0.6667, 1.0, 0.1064], ["Si", 0.8333, 0.3333, 0.1064], ["Si", 0.0, 0.6667, 0.1064], ["Si", 0.0, 0.1667, 0.1064], ["C", 0.1667, 0.6667, 0.1197], ["C", 0.3333, 0.0, 0.1197], ["C", 0.1667, 0.1667, 0.1197], ["C", 0.3333, 0.5, 0.1197], ["C", 0.5, 0.8333, 0.1197], ["C", 0.5, 0.3333, 0.1197], ["C", 0.6667, 0.6667, 0.1197], ["C", 0.8333, 0.0, 0.1197], ["C", 0.6667, 0.1667, 0.1197], ["C", 0.8333, 0.5, 0.1197], ["C", 0.0, 0.8333, 0.1197], ["C", 0.0, 0.3333, 0.1197], ["Si", 0.1667, 0.6667, 0.1596], ["Si", 0.3333, 0.0, 0.1596], ["Si", 0.1667, 0.1667, 0.1596], ["Si", 0.3333, 0.5, 0.1596], ["Si", 0.5, 0.8333, 0.1596], ["Si", 0.5, 0.3333, 0.1596], ["Si", 0.6667, 0.6667, 0.1596], ["Si", 0.8333, 0.0, 0.1596], ["Si", 0.6667, 0.1667, 0.1596], ["Si", 0.8333, 0.5, 0.1596], ["Si", 0.0, 0.8333, 0.1596], ["Si", 0.0, 0.3333, 0.1596], ["C", 1.0, 0.5, 0.1728], ["C", 0.1667, 0.8333, 0.1728], ["C", 0.0, 0.0, 0.1728], ["C", 0.1667, 0.3333, 0.1728], ["C", 0.3333, 0.6667, 0.1728], ["C", 0.3333, 0.1667, 0.1728], ["C", 0.5, 0.5, 0.1728], ["C", 0.6667, 0.8333, 0.1728], ["C", 0.5, 1.0, 0.1728], ["C", 0.6667, 0.3333, 0.1728], ["C", 0.8333, 0.6667, 0.1728], ["C", 0.8333, 0.1667, 0.1728], ["Si", 1.0, 0.5, 0.2128], ["Si", 0.1667, 0.8333, 0.2128], ["Si", 0.0, 0.0, 0.2128], ["Si", 0.1667, 0.3333, 0.2128], ["Si", 0.3333, 0.6667, 0.2128], ["Si", 0.3333, 0.1667, 0.2128], ["Si", 0.5, 0.5, 0.2128], ["Si", 0.6667, 0.8333, 0.2128], ["Si", 0.5, 1.0, 0.2128], ["Si", 0.6667, 0.3333, 0.2128], ["Si", 0.8333, 0.6667, 0.2128], ["Si", 0.8333, 0.1667, 0.2128], ["C", 0.1667, 0.6667, 0.2261], ["C", 0.3333, 0.0, 0.2261], ["C", 0.1667, 0.1667, 0.2261], ["C", 0.3333, 0.5, 0.2261], ["C", 0.5, 0.8333, 0.2261], ["C", 0.5, 0.3333, 0.2261], ["C", 0.6667, 0.6667, 0.2261], ["C", 0.8333, 0.0, 0.2261], ["C", 0.6667, 0.1667, 0.2261], ["C", 0.8333, 0.5, 0.2261], ["C", 0.0, 0.8333, 0.2261], ["C", 0.0, 0.3333, 0.2261], ["H", 0.1667, 0.6667, 0.2487], ["H", 0.3333, 0.0, 0.2487], ["H", 0.1667, 0.1667, 0.2487], ["H", 0.3333, 0.5, 0.2487], ["H", 0.5, 0.8333, 0.2487], ["H", 0.5, 0.3333, 0.2487], ["H", 0.6667, 0.6667, 0.2487], ["H", 0.8333, 0.0, 0.2487], ["H", 0.6667, 0.1667, 0.2487], ["H", 0.8333, 0.5, 0.2487], ["H", 0.0, 0.8333, 0.2487], ["H", 0.0, 0.3333, 0.2487], ["O", 0.0426, 0.8647, 0.6609], ["Sr", 0.7021, 0.2085, 0.8729], ["Sr", 0.7651, 0.8175, 0.7655], ["O", 0.6768, 0.346, 0.966], ["Ti", 0.5345, 0.1856, 0.7671], ["O", 0.6765, 0.8056, 0.6134], ["O", 0.2105, 0.1767, 0.8357], ["O", 0.9398, 0.0669, 0.673], ["O", 0.9726, 0.3783, 0.6661], ["Ti", 0.5238, 0.4063, 0.8872], ["O", 0.1875, 0.8049, 0.7357], ["O", 0.9504, 0.5903, 0.8379], ["O", 0.4623, 0.479, 0.6139], ["O", 0.1726, 0.2382, 0.7434], ["Ti", 0.0705, 0.7619, 0.7681], ["Ti", 0.6669, 0.0058, 0.9486], ["O", 0.048, 0.9359, 0.9141], ["Sr", 0.1798, 0.1749, 0.6451], ["O", 0.0998, 0.9651, 0.7672], ["O", 0.7803, 0.4497, 0.6654], ["O", 0.1565, 0.3302, 0.6142], ["Sr", 0.7287, 0.5058, 0.8047], ["O", 0.8739, 0.3967, 0.7173], ["Sr", 0.4294, 0.4371, 0.7534], ["Ti", 0.8317, 0.3691, 0.7556], ["O", 0.8392, 0.1961, 0.6147], ["O", 0.8392, 0.6628, 0.9671], ["O", 0.39, 0.7189, 0.8223], ["O", 0.3438, 0.9568, 0.6905], ["Sr", 0.9616, 0.2191, 0.7152], ["O", 0.7294, 0.7688, 0.6788], ["Ti", 0.1964, 0.0858, 0.7384], ["O", 0.8455, 0.6667, 0.6117], ["O", 0.6639, 0.8449, 0.9642], ["O", 0.9486, 0.302, 0.7674], ["Ti", 0.0461, 0.7759, 0.8282], ["Sr", 0.449, 0.8869, 0.7295], ["O", 0.484, 0.4757, 0.6932], ["O", 0.5773, 0.0222, 0.8338], ["O", 0.9913, 0.8701, 0.8514], ["O", 0.4907, 0.2409, 0.8579], ["Sr", 0.2174, 0.0381, 0.8748], ["Sr", 0.4899, 0.1812, 0.936], ["O", 0.6525, 0.0517, 0.9129], ["Sr", 0.6492, 0.5606, 0.6433], ["O", 0.5721, 0.5858, 0.8961], ["Sr", 0.2349, 0.5278, 0.6468], ["Ti", 0.0094, 0.8253, 0.946], ["O", 0.8819, 0.2402, 0.833], ["O", 0.3945, 0.1728, 0.7395], ["O", 0.1353, 0.6696, 0.6767], ["Ti", 0.8281, 0.5048, 0.9456], ["Ti", 0.001, 0.8328, 0.6243], ["O", 0.3307, 0.6938, 0.6126], ["Sr", 0.0613, 0.1585, 0.7947], ["Sr", 0.1318, 0.173, 0.9375], ["O", 0.175, 0.3618, 0.965], ["Ti", 0.3966, 0.2823, 0.8299], ["O", 0.4521, 0.9955, 0.7829], ["Sr", 0.5924, 0.3073, 0.7034], ["Sr", 0.7063, 0.9705, 0.6447], ["O", 0.6403, 0.154, 0.7395], ["Sr", 0.3892, 0.5544, 0.9354], ["Ti", 0.152, 0.8305, 0.6968], ["O", 0.4546, 0.2753, 0.7947], ["O", 0.0009, 0.4995, 0.6126], ["O", 0.5179, 0.0128, 0.9665], ["O", 0.9837, 0.9658, 0.9666], ["O", 0.4528, 0.7421, 0.6793], ["O", 0.9701, 0.4974, 0.9646], ["O", 0.5145, 0.4965, 0.9654], ["O", 0.5412, 0.0078, 0.6135], ["O", 0.1577, 0.835, 0.9651], ["Ti", 0.4371, 0.5757, 0.8169], ["O", 0.9281, 0.7558, 0.796], ["O", 0.9996, 0.9956, 0.6126], ["Ti", 0.9142, 0.9125, 0.6921], ["O", 0.9277, 0.6524, 0.9202], ["O", 0.5763, 0.6151, 0.7923], ["O", 0.6687, 0.3849, 0.9051], ["O", 0.695, 0.3502, 0.6142], ["Ti", 0.3949, 0.8943, 0.8178], ["Ti", 0.7399, 0.1255, 0.8097], ["O", 0.3263, 0.1348, 0.6154], ["O", 0.26, 0.8943, 0.8412], ["O", 0.7097, 0.2692, 0.7918], ["O", 0.8682, 0.9614, 0.7249], ["O", 0.9479, 0.5556, 0.7692], ["O", 0.1505, 0.8197, 0.6105], ["O", 0.5392, 0.7038, 0.7347], ["O", 0.6546, 0.3989, 0.7535], ["O", 0.3406, 0.6892, 0.9653], ["O", 0.1825, 0.762, 0.7957], ["Sr", 0.3444, 0.8915, 0.6414], ["O", 0.2802, 0.4327, 0.8006], ["Ti", 0.9405, 0.5306, 0.6877], ["Ti", 0.8588, 0.3605, 0.6334], ["Ti", 0.549, 0.6702, 0.6973], ["O", 0.8264, 0.1548, 0.9653], ["O", 0.3563, 0.2859, 0.905], ["O", 0.794, 0.0115, 0.7932], ["O", 0.1229, 0.0021, 0.7044], ["Sr", 0.8273, 0.7474, 0.8877], ["Sr", 0.0725, 0.4875, 0.8078], ["O", 0.4857, 0.4758, 0.8443], ["O", 0.9391, 0.6879, 0.7052], ["O", 0.3113, 0.1566, 0.9655]]}, "definitions": "The barrier for holes is the channel's valence edge less the insulator's, and that for electrons is the insulator's conduction edge less the channel's. By our own rule, the glass's valence edge passes over one filled level for every 20 anions, which in oxides usually puts it 0.2 to 0.7 eV under the highest, and with nitrogen can put it further. Its conduction edge passes over up to as many empty levels that are spread over fewer than ten atoms.", "run_times": ["r²SCAN and HSE06 on the channel's crystal (8 atoms): 8 s on 16 vCPUs (Intel Xeon).", "melt, quench and vibrations of the glass with PET-MAD, 6 runs (105 atoms): 3,037 to 3,179 s each on 4 vCPUs (AMD EPYC).", "r²SCAN relaxation of the glass in the DFT code, 6 runs (105 atoms): 158 to 1,038 s each on 16 vCPUs (AMD EPYC, Intel Xeon).", "levels of the glass in the DFT code, once with HSE06 and twice with dielectric-dependent PBE0, 6 runs (105 atoms): 430 to 1,844 s each on 16 vCPUs (AMD EPYC, Intel Xeon).", "melt and quench of the insulator on the channel with PET-MAD, 10 runs (275 atoms): 987 to 1,497 s each on 16 vCPUs (AMD EPYC).", "r²SCAN relaxation of the stack in the DFT code, 10 runs (371 atoms): 227 to 561 s each on 16 vCPUs (AMD EPYC, Intel Xeon)."]}